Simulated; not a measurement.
{"formula": "MgTeO4", "space_group": "Pnc2", "property": "Bader charges", "method": {"name": "r²SCAN, with Bader's analysis of the density", "program": "our DFT code", "known_error": "In our tests on over 100 crystals, our DFT code's and VASP's mean charges of an element differed by 0.01 e in the median, and by about 0.3 e at most, in perchlorates, where our DFT code's match a calculation with all the electrons."}, "notes": ["A Bader charge is not an oxidation state: in a salt it's usually smaller, and in an alloy it also counts how the atoms share the space.", "Our own script averages the atoms' charges, and gives any maximum of the density on a bond between two like atoms of a non-metal or metalloid to those atoms.", "The values leave out spin–orbit coupling.", "The remaining notes are on the crystal's structure and ground state.", "The gap in r²SCAN is typically 20 to 30% too narrow, by our tests."], "values": {"mean_charges_e": {"Mg": 1.78, "Te": 3.45, "O": -1.31}, "mean_basin_volumes_Å3": {"Mg": 4.7, "Te": 8.6, "O": 13.1}}, "structure": {"cell": {"a": 5.125, "b": 4.612, "c": 5.567}, "sites": [["Mg", "2a", 0, 0, 0], ["Te", "2b", 0.5, 0, 0.3198], ["O", "4c", 0.1936, 0.2079, 0.2857], ["O", "4c", 0.3392, 0.743, 0.5562]], "relaxed_in": "r²SCAN", "starting_structure": "a calculated one from the Open Quantum Materials Database"}, "ground_state": {"method": "r²SCAN", "program": "our DFT code", "energy_above_hull_meV_per_atom": 21, "magnetic_order": "none"}, "notes_on_the_results": {"notes": ["The remaining notes are on the crystal's structure and ground state.", "The crystal lies 21 meV per atom above another structure of this formula, one from the Materials Project in space group P2/c."]}, "run_times": {"this_property": ["Our DFT code, r²SCAN single point with Bader charges (12 atoms, 300 k-points): 21 s on 4 vCPUs (AMD EPYC)."]}}